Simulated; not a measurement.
{"material": "amorphous SiO₂/largely crystalline HfO₂ with an oxide layer of 75% Cs and 25% Pb", "family": "dipole layers between amorphous silica and largely crystalline hafnia", "design": {"dopant": "Cs", "codopant": "Pb", "share": 25}, "added_cations_1e14_per_cm2": {"Cs": 5.44, "Pb": 1.81}, "method": "Learned potentials made this structure. NEP89 quenched the two films, and PET-MAD relaxed them, and then, with every mass set to 25 u, melted the middle of the stack at 5000 K, held it at 3200 K for 4.5 ps, cooled it to 1400 K in 9 ps and then to 100 K, and relaxed it. r²SCAN at 500 eV (PAW, Γ point, dipole correction) then relaxed it for up to 12 steps, towards 0.12 eV/Å. Atoms tagged 0 stayed where the potentials put them, and those tagged 2 moved as one body. The undoped stacks' and crystalline oxides' values were calculated beforehand in the DFT code, with the same PAW files. A threshold shift is the vacuum step of a blank, which is the same stack with a layer of HfO₂, less this stack's.", "check_against_measurements": "This method missed its check: for six elements, differences between mean shifts were 0.32 V off, where 0.25 was allowed and predicting no change gives 0.44. That supports a large change's direction, and not its size. The other quantities are unchecked. No measured shift was compared for Cs. No measured shift was compared for Pb.", "limits": "There is no silicon channel, gate metal or fixed charge, and the layer was put at the interface by hand. The potentials have no explicit long-range electrostatics. PET-MAD's energies favour large dipoles more than r²SCAN's do, so it probably exaggerates differences between layers. The slab's free faces can set its gap. The melt's height is fixed by an assumed volume for each oxide, which the added thickness mostly repeats.", "note": "This is one small glass. Its step scatters from glass to glass by 0.6 to 1.2 V, depending on the layer, so only the mean of many is a prediction. A state's shares are as the DFT code divides it among the atoms, and another division would give other shares.", "zero_of_the_shifts": "The blank only adds HfO₂ to HfO₂, which should shift nothing, yet its vacuum step lies 0.26 ± 0.05 V from that of the stack with no layer, for an unknown cause. So the zero of these shifts is unsure by about that much, and those from the blank were mostly more negative than the measured ones.", "threshold_shift_of_all_cells_V": {"mean": -2.036, "standard_error": 0.105, "cells": 127, "mean_from_the_stack_with_no_layer": -1.767}, "r2SCAN": {"vacuum_step_hafnia_less_silica_eV": -0.049, "slab_gap_eV": 3.403, "highest_filled_state_shares": {"Si": 0.02, "O": 0.73, "Hf": 0.03, "Cs": 0.01, "Pb": 0.21}, "lowest_empty_state_shares": {"Si": 0.27, "O": 0.66, "Hf": 0.01, "Cs": 0.06, "Pb": 0.0}, "threshold_shift_V": -1.817, "largest_force_left_eV_per_angstrom": 0.051, "dopants": {"Cs": {"effective_coordination_number": 5.64, "oxygen_bond_angstrom": 3.082, "share_of_its_oxygens_on_Si": 0.76, "share_of_its_oxygens_on_Hf": 0.32}, "Pb": {"effective_coordination_number": 3.93, "oxygen_bond_angstrom": 2.379, "share_of_its_oxygens_on_Si": 0.12, "share_of_its_oxygens_on_Hf": 0.88}}, "Si_O_Si_bridges": 45, "oxygens_on_one_Si": 6, "O_O_bonds": 0}, "structure_from_the_learned_potentials": {"cell_angstrom": [10.5, 10.5, 30.0], "elements": "Si O O O O Si O Si O O O O O O O O Si O O O O Si Si O Si Si Si Si O O O O O O O O O Si O O O Si Si O O O Si O Si Si Si Si O O Si O O O O O O O Si Si O O Si Si O Si O O O O O O O Hf O O O O O O Hf Hf Hf Hf Hf Hf Hf O O Hf Hf Hf Hf Hf Hf Hf Hf Hf Hf O O O O O Hf O O O Hf O O Hf O O O O O O O O O O O O O Hf O O Hf O O O O O Hf O O O O O O O Cs Cs O Cs Cs Pb Pb O O Cs Cs", "tags": "0000011001100101111111111000100010000001101111100111010010010100111111102211121211121211122221211111122122122111212211122212221222112222111221121111111111111", "positions_angstrom": [[9.438, 1.567, 7.196], [3.667, 6.087, 7.356], [10.252, 8.343, 5.576], [7.912, 2.169, 7.349], [0.241, 3.894, 8.477], [0.849, 8.158, 11.739], [4.044, 0.489, 15.154], [0.986, 3.529, 7.104], [6.335, 0.138, 7.111], [6.755, 5.821, 11.427], [4.295, 10.31, 10.451], [3.45, 8.221, 8.879], [4.907, 9.695, 5.219], [0.637, 1.814, 11.022], [9.073, 8.654, 8.075], [2.165, 3.046, 14.903], [0.188, 5.207, 12.261], [4.89, 2.267, 11.423], [0.222, 1.422, 13.79], [4.005, 9.589, 12.98], [2.459, 8.335, 11.385], [6.316, 7.101, 10.544], [5.812, 2.351, 12.87], [0.763, 6.719, 12.608], [9.891, 4.817, 9.486], [6.342, 1.71, 7.466], [2.511, 9.424, 8.289], [1.383, 8.343, 5.779], [0.452, 5.135, 10.663], [2.467, 2.821, 7.226], [5.47, 8.047, 7.159], [5.261, 2.635, 6.65], [4.98, 3.069, 14.077], [9.355, 0.16, 6.415], [1.267, 4.969, 6.43], [10.402, 2.577, 6.34], [9.43, 6.233, 8.816], [3.481, 10.419, 5.63], [10.253, 1.352, 8.59], [1.654, 10.222, 9.377], [5.473, 6.511, 9.266], [2.72, 5.62, 6.109], [3.154, 0.15, 13.863], [8.547, 4.188, 10.198], [5.634, 1.701, 8.994], [5.197, 7.989, 11.332], [1.467, 2.474, 13.564], [7.583, 8.795, 5.83], [6.082, 9.27, 6.295], [4.413, 1.43, 10.111], [3.954, 9.072, 11.451], [9.166, 7.721, 9.376], [2.229, 6.995, 5.345], [0.242, 9.428, 12.525], [9.071, 9.065, 6.486], [2.196, 9.582, 5.06], [1.826, 9.897, 14.445], [1.453, 8.596, 7.385], [3.56, 4.339, 5.442], [7.691, 7.867, 10.118], [3.37, 10.364, 7.271], [10.367, 8.048, 10.421], [4.518, 7.212, 8.168], [3.714, 2.834, 6.129], [7.039, 3.423, 12.344], [9.084, 5.14, 12.567], [0.276, 10.266, 13.974], [7.831, 4.597, 11.638], [2.657, 1.444, 12.986], [1.232, 1.293, 9.693], [2.898, 1.893, 9.642], [3.457, 1.497, 5.2], [0.301, 9.84, 22.913], [3.805, 2.066, 23.121], [0.659, 0.415, 18.863], [4.065, 1.062, 19.638], [5.538, 3.718, 21.132], [7.304, 0.594, 24.502], [3.656, 3.565, 19.184], [7.3, 9.839, 22.915], [3.745, 8.824, 19.145], [4.161, 6.384, 19.91], [2.086, 3.313, 21.319], [5.552, 7.0, 24.933], [7.473, 4.614, 20.696], [3.803, 0.592, 24.501], [5.565, 7.704, 19.106], [7.414, 10.03, 20.805], [2.279, 7.361, 19.416], [2.052, 8.431, 23.398], [9.053, 3.184, 23.417], [9.051, 4.558, 24.887], [2.054, 1.744, 24.937], [8.857, 7.418, 19.416], [5.553, 8.43, 23.397], [0.364, 9.919, 20.696], [2.139, 1.888, 19.225], [5.483, 2.501, 19.108], [3.891, 2.322, 15.832], [3.62, 4.672, 20.787], [3.697, 9.981, 20.806], [7.302, 5.85, 24.512], [3.802, 5.851, 24.511], [5.548, 8.992, 21.207], [9.052, 6.999, 24.933], [5.551, 9.805, 24.864], [1.756, 5.696, 20.443], [2.05, 4.558, 24.886], [5.554, 3.182, 23.418], [1.984, 0.619, 20.977], [1.931, 7.037, 17.551], [6.676, 1.073, 19.867], [0.302, 5.85, 24.51], [6.988, 6.422, 19.933], [3.8, 4.59, 22.932], [0.303, 0.594, 24.501], [9.01, 8.593, 21.267], [6.469, 0.968, 13.176], [7.212, 3.654, 19.027], [0.301, 4.592, 22.931], [5.552, 4.558, 24.886], [7.303, 4.592, 22.931], [2.136, 8.589, 21.255], [0.303, 2.068, 23.122], [9.055, 9.803, 24.866], [2.051, 7.0, 24.931], [2.594, 1.964, 17.315], [3.803, 7.314, 23.116], [0.301, 7.313, 23.114], [9.053, 8.429, 23.398], [9.011, 3.378, 21.337], [9.191, 0.576, 20.669], [2.054, 3.182, 23.417], [9.053, 1.742, 24.939], [7.302, 7.313, 23.115], [7.304, 2.068, 23.123], [5.592, 7.294, 17.292], [9.37, 5.614, 20.175], [0.289, 4.32, 20.805], [5.555, 1.743, 24.94], [2.054, 9.805, 24.866], [0.447, 3.148, 19.202], [0.324, 8.262, 19.453], [3.798, 9.839, 22.913], [9.695, 9.728, 14.969], [0.974, 3.952, 12.917], [3.626, 7.299, 15.274], [3.44, 4.738, 10.96], [9.189, 7.257, 17.513], [6.907, 9.976, 15.631], [0.523, 4.675, 16.703], [9.154, 1.71, 18.759], [0.331, 8.783, 17.017], [5.414, 2.506, 17.12], [7.36, 8.887, 19.14], [8.424, 0.665, 11.099], [7.091, 5.052, 16.377]]}, "structure_after_r2SCAN": {"cell_angstrom": [10.5, 10.5, 30.0], "elements": "Si O O O O Si O Si O O O O O O O O Si O O O O Si Si O Si Si Si Si O O O O O O O O O Si O O O Si Si O O O Si O Si Si Si Si O O Si O O O O O O O Si Si O O Si Si O Si O O O O O O O Hf O O O O O O Hf Hf Hf Hf Hf Hf Hf O O Hf Hf Hf Hf Hf Hf Hf Hf Hf Hf O O O O O Hf O O O Hf O O Hf O O O O O O O O O O O O O Hf O O Hf O O O O O Hf O O O O O O O Cs Cs O Cs Cs Pb Pb O O Cs Cs", "tags": "0000011001100101111111111000100010000001101111100111010010010100111111102211121211121211122221211111122122122111212211122212221222112222111221121111111111111", "positions_angstrom": [[9.438, 1.567, 7.196], [3.667, 6.087, 7.356], [10.252, 8.343, 5.576], [7.912, 2.169, 7.349], [0.241, 3.894, 8.477], [0.889, 8.207, 11.698], [4.077, 0.654, 15.123], [0.986, 3.529, 7.104], [6.335, 0.138, 7.111], [6.756, 5.851, 11.425], [4.303, 10.335, 10.402], [3.45, 8.221, 8.879], [4.907, 9.695, 5.219], [0.61, 1.835, 11.001], [9.073, 8.654, 8.075], [2.206, 3.151, 14.868], [0.192, 5.27, 12.242], [4.909, 2.301, 11.372], [0.243, 1.491, 13.775], [4.024, 9.706, 12.941], [2.502, 8.356, 11.362], [6.324, 7.132, 10.542], [5.82, 2.423, 12.821], [0.774, 6.782, 12.577], [9.911, 4.827, 9.486], [6.342, 1.71, 7.466], [2.511, 9.424, 8.289], [1.383, 8.343, 5.779], [0.478, 5.165, 10.65], [2.467, 2.821, 7.226], [5.47, 8.047, 7.159], [5.261, 2.635, 6.65], [4.961, 3.242, 13.932], [9.355, 0.16, 6.415], [1.267, 4.969, 6.43], [10.402, 2.577, 6.34], [9.43, 6.233, 8.816], [3.481, 10.419, 5.63], [10.253, 1.352, 8.59], [1.65, 10.228, 9.368], [5.476, 6.529, 9.273], [2.72, 5.62, 6.109], [3.198, 0.283, 13.834], [8.564, 4.208, 10.189], [5.625, 1.712, 8.972], [5.227, 8.044, 11.331], [1.478, 2.555, 13.564], [7.583, 8.795, 5.83], [6.082, 9.27, 6.295], [4.401, 1.459, 10.084], [3.978, 9.125, 11.44], [9.178, 7.723, 9.374], [2.229, 6.995, 5.345], [0.329, 9.52, 12.437], [9.071, 9.065, 6.486], [2.196, 9.582, 5.06], [1.875, 10.005, 14.4], [1.453, 8.596, 7.385], [3.56, 4.339, 5.442], [7.704, 7.882, 10.111], [3.37, 10.364, 7.271], [10.385, 8.069, 10.399], [4.518, 7.212, 8.168], [3.714, 2.834, 6.129], [7.076, 3.438, 12.286], [9.086, 5.217, 12.532], [0.329, 10.332, 13.895], [7.847, 4.636, 11.614], [2.666, 1.55, 12.939], [1.225, 1.301, 9.689], [2.88, 1.904, 9.626], [3.457, 1.497, 5.2], [0.512, 10.364, 22.805], [4.016, 2.59, 23.013], [0.848, 0.944, 18.816], [4.283, 1.614, 19.643], [5.745, 4.212, 21.034], [7.515, 1.118, 24.394], [3.881, 4.095, 19.043], [7.511, 10.364, 22.807], [3.961, 9.338, 19.048], [4.362, 6.894, 19.814], [2.302, 3.812, 21.188], [5.763, 7.525, 24.825], [7.664, 5.108, 20.596], [4.014, 1.116, 24.392], [5.78, 8.209, 19.057], [7.625, 10.552, 20.693], [2.487, 7.876, 19.339], [2.263, 8.955, 23.29], [9.264, 3.708, 23.309], [9.262, 5.082, 24.778], [2.265, 2.268, 24.829], [9.063, 7.908, 19.342], [5.764, 8.955, 23.289], [0.555, 10.428, 20.607], [2.343, 2.403, 19.228], [5.686, 2.987, 18.956], [3.996, 2.52, 15.766], [3.841, 5.17, 20.67], [3.908, 10.486, 20.716], [7.513, 6.374, 24.404], [4.013, 6.375, 24.403], [5.764, 9.511, 21.095], [9.263, 7.524, 24.824], [5.762, 10.329, 24.756], [1.97, 6.205, 20.344], [2.261, 5.082, 24.778], [5.764, 3.707, 23.31], [2.185, 1.117, 20.912], [2.117, 7.543, 17.464], [6.898, 1.555, 19.672], [0.513, 6.374, 24.402], [7.193, 6.939, 19.896], [4.011, 5.115, 22.824], [0.514, 1.118, 24.392], [9.216, 9.118, 21.16], [6.44, 1.044, 13.2], [7.364, 4.199, 18.892], [0.512, 5.116, 22.823], [5.763, 5.083, 24.778], [7.514, 5.117, 22.823], [2.344, 9.096, 21.148], [0.514, 2.593, 23.014], [9.266, 10.327, 24.757], [2.262, 7.524, 24.823], [2.803, 2.329, 17.31], [4.013, 7.838, 23.008], [0.512, 7.838, 23.006], [9.264, 8.954, 23.29], [9.218, 3.884, 21.217], [9.386, 1.11, 20.58], [2.265, 3.707, 23.309], [9.264, 2.267, 24.831], [7.513, 7.838, 23.006], [7.515, 2.592, 23.015], [5.849, 7.781, 17.242], [9.562, 6.11, 20.08], [0.493, 4.845, 20.703], [5.766, 2.267, 24.832], [2.264, 10.33, 24.758], [0.668, 3.686, 19.089], [0.524, 8.76, 19.371], [4.009, 10.363, 22.804], [9.734, 9.739, 14.84], [0.951, 4.016, 12.912], [3.913, 7.605, 15.315], [3.534, 4.82, 11.308], [9.404, 7.669, 17.449], [7.092, 10.392, 15.859], [0.789, 5.153, 16.591], [9.383, 2.23, 18.662], [0.502, 9.212, 16.946], [5.572, 2.846, 16.97], [7.586, 9.388, 19.04], [8.418, 0.672, 11.174], [7.355, 5.576, 16.293]]}, "run_times": ["melt and quench of 2 cells with the learned potential PET-MAD, 64 runs (157 atoms): 2,016 to 4,639 s each on 4 vCPUs (AMD EPYC, Intel Xeon).", "r²SCAN relaxation, 127 runs (157 atoms): 111 to 1,214 s each on 16 vCPUs (AMD EPYC, Intel Xeon).", "HSE06 single point, 4 runs (157 atoms): 427 to 659 s each on 16 vCPUs (AMD EPYC)."]}